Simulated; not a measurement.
{"formula": "Ba2VO(PO4)2", "space_group": "C2/c", "property": "Bader charges", "method": {"name": "r²SCAN+U (U = 1 eV on V), with Bader's analysis of the density", "program": "our DFT code", "known_error": "In our tests on over 100 crystals, our DFT code's and VASP's mean charges of an element differed by 0.01 e in the median, and by about 0.3 e at most, in perchlorates, where our DFT code's match a calculation with all the electrons."}, "notes": ["Sites are numbered by element in the order of the structure's list, and are given only where an element's atoms differ by 0.05 e or more.", "A Bader charge is not an oxidation state: in a salt it's usually smaller, and in an alloy it also counts how the atoms share the space.", "Our own script averages the atoms' charges, and gives any maximum of the density on a bond between two like atoms of a non-metal or metalloid to those atoms.", "The remaining notes are on the crystal's structure and ground state.", "A measured crystal that otherwise matches it is reported with a distortion to a lower symmetry, which the calculated one lacks.", "r²SCAN+U can choose the wrong magnetic order, or give one to a crystal that really has none.", "A U can give moments to a compound with one d electron that really has none, as it does the metal SrVO₃, and VO₂, whose ions really pair."], "caution": "The crystal's structure or ground state is in some doubt; see the notes after the results.", "structure": {"cell": {"a": 17.633, "b": 5.483, "c": 9.453, "beta": 110.28}, "sites": [["Ba", "8f", 0.1628, 0.0183, 0.3271], ["V", "4e", 0, 0.5655, 0.25], ["P", "8f", 0.1306, 0.4688, 0.5743], ["O", "4e", 0, 0.8626, 0.25], ["O", "8f", 0.0556, 0.401, 0.4351], ["O", "8f", 0.1037, 0.4868, 0.7149], ["O", "8f", 0.1694, 0.29, 0.0582], ["O", "8f", 0.1909, 0.2572, 0.6016]], "relaxed_in": "r²SCAN+U (U = 1 eV on V)", "starting_structure": "a calculated one from the Materials Project"}, "values": {"mean_charges_e": {"Ba": 1.7, "V": 2.17, "P": 3.86, "O": -1.48}, "charges_of_unlike_sites_e": {"O1": -0.99, "O2": -1.48, "O3": -1.52, "O4": -1.58, "O5": -1.58}, "mean_basin_volumes_Å3": {"Ba": 24.7, "V": 7.8, "P": 2.8, "O": 16.4}}, "ground_state": {"method": "r²SCAN+U", "program": "our DFT code", "energy_above_hull_meV_per_atom": 0, "magnetic_order": "ferromagnetic", "kind_of_order_is_decided_in_this_method": false}, "notes_on_the_results": {"notes": ["The basins leave out 2% of the cell, where the density is under 0.001 electrons per bohr³.", "The remaining notes are on the crystal's structure and ground state.", "The magnetic order is undecided, since the lowest states are too close to rank with confidence."]}, "run_times": {"this_property": ["Our DFT code, r²SCAN+U single point with Bader charges (28 atoms, 120 k-points, spin-polarised): 66 s on 16 vCPUs (AMD EPYC)."]}}